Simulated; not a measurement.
{"formula": "LaCoB", "space_group": "P4/nmm", "property": "one free layer's structure and bands, and the energy to peel it off the crystal", "method": {"name": "r²SCAN+rVV10", "program": "dft", "known_error": "Layers with moments or a Hubbard U are all but untested against measurement, and in our tests of r²SCAN+rVV10 on others its exfoliation energies lay within the wide scatter of measurements for three crystals and 35% under the one measurement for a fourth, and of gapless layers only graphene has been compared, whose work function it put 0.3 eV too low."}, "notes": ["Those differ slightly, which adds to the error of any difference between the runs, and can by itself fail a check.", "The layer's values leave out spin–orbit coupling.", "The free layer keeps the order of spins that it has within the crystal, and no other was tried.", "r²SCAN can give a metal moments that the real one lacks, so the layer's may be false, and so may the bands that it has with them.", "The layer was relaxed with about 14 Å of vacuum between its images, keeping its symmetry, and wasn't tested for distortions or unstable vibrations. Its cell is converged to about 0.3% by its stress, with any steps made between relaxations in fixed cells.", "The space group and the ground state are the bulk crystal's, as are the sizes of the errors in the later notes, though their warnings about the method hold for the layer too."], "caution": "Some of these results are doubtful; see the notes after them.", "structure": {"free_layer": {"layer_group_in_its_standard_setting": "p4/nmm", "cell": {"a": 3.555, "b": 3.555, "gamma": 90.0}, "columns": ["element", "x", "y", "height_Å"], "atoms": [["La", 0.5, 0.5, -2.39], ["La", 0.0, 0.0, 2.39], ["Co", 0.0, 0.5, 0.0], ["Co", 0.5, 0.0, 0.0], ["B", 0.0, 0.0, -0.919], ["B", 0.5, 0.5, 0.919]], "relaxed_in": "r²SCAN+rVV10"}, "bulk_crystal": {"origin_choice": 2, "cell": {"a": 3.573, "c": 8.345}, "sites": [["La", "2c", 0.25, 0.25, 0.2887], ["Co", "2a", 0.75, 0.25, 0], ["B", "2c", 0.25, 0.25, 0.8926]], "relaxed_in": "r²SCAN+rVV10", "starting_structure": "a calculated one, made by putting other elements into a structure from the Materials Project or the Crystallography Open Database and relaxing it with the learned potential PET-OMat"}}, "values": {"exfoliation_energy_meV_per_Å2": 75.6, "exfoliation_energy_meV_per_atom": 161, "layer_band_gap_eV": 0.0, "layer_states_at_fermi_level_per_eV_per_atom": 0.69, "layer_work_function_eV": 3.2, "layer_magnetic_order": "ferromagnetic", "layer_net_moment_μB_per_formula_unit": 0.48, "layer_thickness_between_outermost_nuclei_Å": 4.78, "layer_strain_when_freed_percent": -0.5, "layer_spacing_in_the_crystal_Å": 8.34, "shortest_contact_between_layers_Å": 4.34}, "ground_state": {"method": "r²SCAN+rVV10", "program": "dft", "energy_above_hull_meV_per_atom": 0, "magnetic_order": "ferromagnetic", "kind_of_order_is_decided_in_this_method": false}, "notes_on_the_results": {"notes": ["The shortest contact between the crystal's layers is La–La, which may be partly a chemical bond, unlike those in the van der Waals crystals of our tests.", "The remaining notes are on the crystal's structure and ground state.", "DFT often gives a metal weak moments that the real one lacks, so this one's may not be real."]}, "run_times": {"this_property": ["r²SCAN+rVV10 single point, 2 runs (6 atoms, 2,048 k-points, spin-polarised): 18 to 45 s each on 16 vCPUs (AMD EPYC).", "r²SCAN+rVV10 single point (6 atoms, 256 k-points, spin-polarised, cell with vacuum): 77 s on 4 vCPUs (AMD EPYC).", "r²SCAN+rVV10 single point (6 atoms, 256 k-points, spin-polarised, cell with vacuum): 81 s on 16 vCPUs (AMD EPYC).", "r²SCAN+rVV10 relaxation in a fixed cell, 8 runs (6 atoms, 256 k-points, spin-polarised, cell with vacuum): from 75 s to 3.5 min (both of those: 4 steps) on 16 vCPUs (AMD EPYC), summing to 17 min.", "r²SCAN+rVV10 single point with band energies, 3 runs (6 atoms, 256 k-points, bands at 124 k-points, spin-polarised, cell with vacuum): 37 s to 1.7 min each on 16 vCPUs (AMD EPYC), summing to 3.2 min.", "Together these used 6.2 vCPU-hours."]}}